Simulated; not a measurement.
{"material": "amorphous Si₀.₇Y₀.₃O₁.₈₅ on 4H-SiC", "family": "amorphous insulators on GaN and silicon carbide", "design": {"channel": "4H-SiC", "host": "Si", "guest": "Y", "share": 0.3, "nitrogen": 0}, "what": "one periodic stack of amorphous Si₀.₇Y₀.₃O₁.₈₅ and 4H-SiC(0001), with two interfaces", "formula": "Y10C120H24O75Si144", "method": "Quenched from the melt with the learned potential PET-MAD, and partly relaxed in r²SCAN with the channel's inner planes held. The barriers use this stack's line-up, HSE06 edges for the channel, and dielectric-dependent PBE0 edges for the vibrating glass. The channel is two mirrored halves, whose backs are capped with hydrogen and face each other across a gap.", "check_against_measurements": {"summary": "Barriers for holes were compared with 18 photoemission values from three groups, mostly of simple oxides on GaN. A change of insulator within one group's values was 0.63 eV off, against 1.03 eV for predicting no change, but among the metal oxides alone it was hardly better than predicting no change. Barriers for electrons failed the same check (1.6 eV off, no better than no change), and oxynitrides, the interface's own dipole and the other properties are unchecked.", "properties": {"barrier for holes": {"bar": "missed, with an error in a change of 0.63 eV, where 0.5 was allowed and predicting no change gives 1.03", "least_change_taken_as_resolved": "0.65 eV"}}, "failed": {"barrier for electrons": "an error in a change of 1.63 eV, against a bar of 0.50 and 1.60 for predicting no change"}}, "known_limit": "Against 12 measured cases on GaN and SiC, ten of this method's conduction edges were within about 0.8 eV, as often high as low. MgO's was about 3 eV too low, and that of an oxide of Al and Ti 1.5 eV too high. So a change in the barrier for electrons between insulators was no better than predicting none.", "caveats": ["By our own rule, a cell is partly crystallised if its cations' strongest Bragg peak is over half a perfect crystal's. Glassy ones have 0.15 to 0.4 of it, and some lie between.", "The hybrid's gaps of these glasses can miss those of real films by about 2 eV either way. Silica's is 9.9 eV against a measured 8.9 (Afanas'ev and Stesmans, 2000), and MgO's barriers on GaN are 2.3 eV for holes and 0.1 for electrons, against a measured 1.2 and 2.8 (Supardan and colleagues, 2019)."], "against_photoemission": "This very pair wasn't compared. In the check's SiO₂ on 4H-SiC, the insulator's conduction edge over the channel's valence edge is 0.13 eV above one group's measured value, and the barrier for holes is 0.88 eV above one group's measured value. This design may miss by another amount.", "quench_ps": 13.8, "partly_crystallised": false, "strongest_bragg_peak_of_the_cations": 0.236, "barriers_ev": {"electrons": 2.104, "holes": 2.572}, "r2scan_gap_at_one_k_point_ev": 2.434, "largest_force_left_ev_angstrom": 0.034, "structure_from_learned_potential": {"lattice_angstrom": [[9.228, 5.328, 0.0], [-9.228, 5.328, 0.0], [0.0, 0.0, 44.305]], "sites_fractional": [["Si", 0.004, 0.5021, 0.6158], ["Si", 0.1664, 0.834, 0.6173], ["Si", 0.9994, 0.0029, 0.6196], ["Si", 0.1657, 0.3348, 0.6154], ["Si", 0.3324, 0.6731, 0.6195], ["Si", 0.3303, 0.1698, 0.6179], ["Si", 0.4944, 0.499, 0.6182], ["Si", 0.6626, 0.8329, 0.6213], ["Si", 0.4962, 0.9999, 0.6188], ["Si", 0.6618, 0.3329, 0.6167], ["Si", 0.829, 0.6585, 0.6199], ["Si", 0.835, 0.1752, 0.6197], ["C", 0.1676, 0.6692, 0.603], ["C", 0.3321, 0.0037, 0.6041], ["C", 0.1637, 0.1657, 0.6032], ["C", 0.3327, 0.5058, 0.6041], ["C", 0.5003, 0.8352, 0.6047], ["C", 0.4968, 0.3347, 0.6033], ["C", 0.6652, 0.6664, 0.6063], ["C", 0.8306, 0.0024, 0.6069], ["C", 0.6645, 0.1662, 0.6053], ["C", 0.8328, 0.4981, 0.6036], ["C", 0.9952, 0.8312, 0.6064], ["C", 0.9992, 0.3334, 0.6028], ["Si", 0.1674, 0.6672, 0.5611], ["Si", 0.3333, 0.0009, 0.5616], ["Si", 0.166, 0.1658, 0.5612], ["Si", 0.3336, 0.5019, 0.5615], ["Si", 0.5002, 0.8334, 0.5621], ["Si", 0.4992, 0.3335, 0.5612], ["Si", 0.6663, 0.6668, 0.5625], ["Si", 0.8324, 0.0005, 0.5628], ["Si", 0.6662, 0.166, 0.5619], ["Si", 0.8332, 0.5001, 0.5613], ["Si", 0.9988, 0.8327, 0.5624], ["Si", 0.9995, 0.3328, 0.5609], ["C", 0.1667, 0.5, 0.5476], ["C", 0.3333, 0.8333, 0.5476], ["C", 0.1667, 1.0, 0.5476], ["C", 0.3333, 0.3333, 0.5476], ["C", 0.5, 0.6667, 0.5476], ["C", 0.5, 0.1667, 0.5476], ["C", 0.6667, 0.5, 0.5476], ["C", 0.8333, 0.8333, 0.5476], ["C", 0.6667, 1.0, 0.5476], ["C", 0.8333, 0.3333, 0.5476], ["C", 0.0, 0.6667, 0.5476], ["C", 0.0, 0.1667, 0.5476], ["Si", 0.1667, 0.5, 0.5049], ["Si", 0.3333, 0.8333, 0.5049], ["Si", 0.1667, 1.0, 0.5049], ["Si", 0.3333, 0.3333, 0.5049], ["Si", 0.5, 0.6667, 0.5049], ["Si", 0.5, 0.1667, 0.5049], ["Si", 0.6667, 0.5, 0.5049], ["Si", 0.8333, 0.8333, 0.5049], ["Si", 0.6667, 1.0, 0.5049], ["Si", 0.8333, 0.3333, 0.5049], ["Si", 0.0, 0.6667, 0.5049], ["Si", 0.0, 0.1667, 0.5049], ["C", 0.1667, 0.6667, 0.4906], ["C", 0.3333, 0.0, 0.4906], ["C", 0.1667, 0.1667, 0.4906], ["C", 0.3333, 0.5, 0.4906], ["C", 0.5, 0.8333, 0.4906], ["C", 0.5, 0.3333, 0.4906], ["C", 0.6667, 0.6667, 0.4906], ["C", 0.8333, 0.0, 0.4906], ["C", 0.6667, 0.1667, 0.4906], ["C", 0.8333, 0.5, 0.4906], ["C", 0.0, 0.8333, 0.4906], ["C", 0.0, 0.3333, 0.4906], ["Si", 0.1667, 0.6667, 0.448], ["Si", 0.3333, 0.0, 0.448], ["Si", 0.1667, 0.1667, 0.448], ["Si", 0.3333, 0.5, 0.448], ["Si", 0.5, 0.8333, 0.448], ["Si", 0.5, 0.3333, 0.448], ["Si", 0.6667, 0.6667, 0.448], ["Si", 0.8333, 0.0, 0.448], ["Si", 0.6667, 0.1667, 0.448], ["Si", 0.8333, 0.5, 0.448], ["Si", 0.0, 0.8333, 0.448], ["Si", 0.0, 0.3333, 0.448], ["C", 1.0, 0.5, 0.434], ["C", 0.1667, 0.8333, 0.434], ["C", 0.0, 0.0, 0.434], ["C", 0.1667, 0.3333, 0.434], ["C", 0.3333, 0.6667, 0.434], ["C", 0.3333, 0.1667, 0.434], ["C", 0.5, 0.5, 0.434], ["C", 0.6667, 0.8333, 0.434], ["C", 0.5, 1.0, 0.434], ["C", 0.6667, 0.3333, 0.434], ["C", 0.8333, 0.6667, 0.434], ["C", 0.8333, 0.1667, 0.434], ["Si", 1.0, 0.5, 0.3912], ["Si", 0.1667, 0.8333, 0.3912], ["Si", 0.0, 0.0, 0.3912], ["Si", 0.1667, 0.3333, 0.3912], ["Si", 0.3333, 0.6667, 0.3912], ["Si", 0.3333, 0.1667, 0.3912], ["Si", 0.5, 0.5, 0.3912], ["Si", 0.6667, 0.8333, 0.3912], ["Si", 0.5, 1.0, 0.3912], ["Si", 0.6667, 0.3333, 0.3912], ["Si", 0.8333, 0.6667, 0.3912], ["Si", 0.8333, 0.1667, 0.3912], ["C", 0.1667, 0.6667, 0.377], ["C", 0.3333, 0.0, 0.377], ["C", 0.1667, 0.1667, 0.377], ["C", 0.3333, 0.5, 0.377], ["C", 0.5, 0.8333, 0.377], ["C", 0.5, 0.3333, 0.377], ["C", 0.6667, 0.6667, 0.377], ["C", 0.8333, 0.0, 0.377], ["C", 0.6667, 0.1667, 0.377], ["C", 0.8333, 0.5, 0.377], ["C", 0.0, 0.8333, 0.377], ["C", 0.0, 0.3333, 0.377], ["H", 0.1667, 0.6667, 0.3528], ["H", 0.3333, 0.0, 0.3528], ["H", 0.1667, 0.1667, 0.3528], ["H", 0.3333, 0.5, 0.3528], ["H", 0.5, 0.8333, 0.3528], ["H", 0.5, 0.3333, 0.3528], ["H", 0.6667, 0.6667, 0.3528], ["H", 0.8333, 0.0, 0.3528], ["H", 0.6667, 0.1667, 0.3528], ["H", 0.8333, 0.5, 0.3528], ["H", 0.0, 0.8333, 0.3528], ["H", 0.0, 0.3333, 0.3528], ["Si", 0.0001, 0.5034, 1.0], ["Si", 0.1719, 0.8355, 0.9978], ["Si", 0.9995, 0.0023, 0.9987], ["Si", 0.1638, 0.3371, 0.997], ["Si", 0.3312, 0.6629, 0.0004], ["Si", 0.3383, 0.173, 0.9999], ["Si", 0.4981, 0.5032, 0.9994], ["Si", 0.671, 0.8384, 0.0018], ["Si", 0.4983, 0.9975, 0.9996], ["Si", 0.6733, 0.3344, 0.0013], ["Si", 0.8246, 0.6567, 0.9981], ["Si", 0.8349, 0.1706, 0.002], ["C", 0.1683, 0.6701, 0.0141], ["C", 0.3342, 0.0025, 0.0136], ["C", 0.1671, 0.1686, 0.0122], ["C", 0.3307, 0.4977, 0.0144], ["C", 0.5005, 0.8327, 0.0139], ["C", 0.5048, 0.3379, 0.0137], ["C", 0.6673, 0.6694, 0.0139], ["C", 0.8363, 0.003, 0.0154], ["C", 0.6643, 0.1638, 0.0143], ["C", 0.8345, 0.5017, 0.0153], ["C", 0.9984, 0.8309, 0.0101], ["C", 0.9999, 0.3363, 0.0144], ["Si", 0.1669, 0.6673, 0.0566], ["Si", 0.3333, 0.0002, 0.0565], ["Si", 0.1665, 0.1674, 0.0559], ["Si", 0.3323, 0.4991, 0.0566], ["Si", 0.4999, 0.833, 0.0569], ["Si", 0.5007, 0.3343, 0.0566], ["Si", 0.6668, 0.667, 0.0567], ["Si", 0.8342, 0.0005, 0.0575], ["Si", 0.6659, 0.166, 0.057], ["Si", 0.8337, 0.5007, 0.0572], ["Si", 0.9997, 0.8325, 0.0555], ["Si", 0.0006, 0.3343, 0.0567], ["C", 0.1667, 0.5, 0.0709], ["C", 0.3333, 0.8333, 0.0709], ["C", 0.1667, 1.0, 0.0709], ["C", 0.3333, 0.3333, 0.0709], ["C", 0.5, 0.6667, 0.0709], ["C", 0.5, 0.1667, 0.0709], ["C", 0.6667, 0.5, 0.0709], ["C", 0.8333, 0.8333, 0.0709], ["C", 0.6667, 1.0, 0.0709], ["C", 0.8333, 0.3333, 0.0709], ["C", 0.0, 0.6667, 0.0709], ["C", 0.0, 0.1667, 0.0709], ["Si", 0.1667, 0.5, 0.1137], ["Si", 0.3333, 0.8333, 0.1137], ["Si", 0.1667, 1.0, 0.1137], ["Si", 0.3333, 0.3333, 0.1137], ["Si", 0.5, 0.6667, 0.1137], ["Si", 0.5, 0.1667, 0.1137], ["Si", 0.6667, 0.5, 0.1137], ["Si", 0.8333, 0.8333, 0.1137], ["Si", 0.6667, 1.0, 0.1137], ["Si", 0.8333, 0.3333, 0.1137], ["Si", 0.0, 0.6667, 0.1137], ["Si", 0.0, 0.1667, 0.1137], ["C", 0.1667, 0.6667, 0.1279], ["C", 0.3333, 0.0, 0.1279], ["C", 0.1667, 0.1667, 0.1279], ["C", 0.3333, 0.5, 0.1279], ["C", 0.5, 0.8333, 0.1279], ["C", 0.5, 0.3333, 0.1279], ["C", 0.6667, 0.6667, 0.1279], ["C", 0.8333, 0.0, 0.1279], ["C", 0.6667, 0.1667, 0.1279], ["C", 0.8333, 0.5, 0.1279], ["C", 0.0, 0.8333, 0.1279], ["C", 0.0, 0.3333, 0.1279], ["Si", 0.1667, 0.6667, 0.1705], ["Si", 0.3333, 0.0, 0.1705], ["Si", 0.1667, 0.1667, 0.1705], ["Si", 0.3333, 0.5, 0.1705], ["Si", 0.5, 0.8333, 0.1705], ["Si", 0.5, 0.3333, 0.1705], ["Si", 0.6667, 0.6667, 0.1705], ["Si", 0.8333, 0.0, 0.1705], ["Si", 0.6667, 0.1667, 0.1705], ["Si", 0.8333, 0.5, 0.1705], ["Si", 0.0, 0.8333, 0.1705], ["Si", 0.0, 0.3333, 0.1705], ["C", 1.0, 0.5, 0.1846], ["C", 0.1667, 0.8333, 0.1846], ["C", 0.0, 0.0, 0.1846], ["C", 0.1667, 0.3333, 0.1846], ["C", 0.3333, 0.6667, 0.1846], ["C", 0.3333, 0.1667, 0.1846], ["C", 0.5, 0.5, 0.1846], ["C", 0.6667, 0.8333, 0.1846], ["C", 0.5, 1.0, 0.1846], ["C", 0.6667, 0.3333, 0.1846], ["C", 0.8333, 0.6667, 0.1846], ["C", 0.8333, 0.1667, 0.1846], ["Si", 1.0, 0.5, 0.2273], ["Si", 0.1667, 0.8333, 0.2273], ["Si", 0.0, 0.0, 0.2273], ["Si", 0.1667, 0.3333, 0.2273], ["Si", 0.3333, 0.6667, 0.2273], ["Si", 0.3333, 0.1667, 0.2273], ["Si", 0.5, 0.5, 0.2273], ["Si", 0.6667, 0.8333, 0.2273], ["Si", 0.5, 1.0, 0.2273], ["Si", 0.6667, 0.3333, 0.2273], ["Si", 0.8333, 0.6667, 0.2273], ["Si", 0.8333, 0.1667, 0.2273], ["C", 0.1667, 0.6667, 0.2416], ["C", 0.3333, 0.0, 0.2416], ["C", 0.1667, 0.1667, 0.2416], ["C", 0.3333, 0.5, 0.2416], ["C", 0.5, 0.8333, 0.2416], ["C", 0.5, 0.3333, 0.2416], ["C", 0.6667, 0.6667, 0.2416], ["C", 0.8333, 0.0, 0.2416], ["C", 0.6667, 0.1667, 0.2416], ["C", 0.8333, 0.5, 0.2416], ["C", 0.0, 0.8333, 0.2416], ["C", 0.0, 0.3333, 0.2416], ["H", 0.1667, 0.6667, 0.2657], ["H", 0.3333, 0.0, 0.2657], ["H", 0.1667, 0.1667, 0.2657], ["H", 0.3333, 0.5, 0.2657], ["H", 0.5, 0.8333, 0.2657], ["H", 0.5, 0.3333, 0.2657], ["H", 0.6667, 0.6667, 0.2657], ["H", 0.8333, 0.0, 0.2657], ["H", 0.6667, 0.1667, 0.2657], ["H", 0.8333, 0.5, 0.2657], ["H", 0.0, 0.8333, 0.2657], ["H", 0.0, 0.3333, 0.2657], ["Si", 0.328, 0.8441, 0.6704], ["O", 0.1189, 0.5939, 0.8089], ["O", 0.4862, 0.9797, 0.9622], ["O", 0.5513, 0.7597, 0.8864], ["O", 0.5078, 0.9084, 0.829], ["O", 0.3532, 0.1864, 0.9631], ["O", 0.5758, 0.6749, 0.7128], ["Y", 0.2144, 0.9973, 0.8713], ["Y", 0.8924, 0.5136, 0.7453], ["Si", 0.7064, 0.2944, 0.7895], ["Si", 0.5612, 0.0734, 0.843], ["O", 0.9314, 0.2075, 0.866], ["O", 0.077, 0.7067, 0.7367], ["O", 0.6583, 0.6906, 0.8391], ["O", 0.1787, 0.3361, 0.6521], ["O", 0.3678, 0.557, 0.8347], ["O", 0.0144, 0.1062, 0.7127], ["O", 0.4312, 0.0993, 0.8506], ["O", 0.2198, 0.9956, 0.7502], ["Si", 0.1826, 0.8725, 0.7255], ["O", 0.1532, 0.3481, 0.961], ["O", 0.0573, 0.3093, 0.8177], ["O", 0.8127, 0.6195, 0.6567], ["O", 0.1073, 0.9192, 0.6988], ["Si", 0.7347, 0.4703, 0.6766], ["O", 0.1188, 0.3117, 0.7533], ["O", 0.9999, 0.5138, 0.9639], ["Si", 0.3451, 0.9071, 0.9393], ["O", 0.6492, 0.8214, 0.658], ["O", 0.2005, 0.8495, 0.9606], ["O", 0.376, 0.0499, 0.918], ["O", 0.8741, 0.5939, 0.8551], ["O", 0.7584, 0.7016, 0.8946], ["O", 0.1855, 0.8316, 0.6534], ["O", 0.0451, 0.8081, 0.8019], ["O", 0.6894, 0.2081, 0.8215], ["O", 0.8802, 0.9302, 0.7792], ["O", 0.473, 0.9833, 0.6555], ["Y", 0.1165, 0.0438, 0.7855], ["Si", 0.6112, 0.5631, 0.7301], ["O", 0.5707, 0.3638, 0.9237], ["O", 0.2141, 0.8129, 0.8463], ["Y", 0.2419, 0.4769, 0.7899], ["O", 0.8524, 0.2157, 0.6564], ["Si", 0.8921, 0.6624, 0.8888], ["O", 0.311, 0.2317, 0.9049], ["O", 0.691, 0.8648, 0.9631], ["O", 0.9726, 0.0071, 0.9614], ["O", 0.4841, 0.4383, 0.8666], ["Si", 0.6943, 0.7733, 0.872], ["Si", 0.8339, 0.0195, 0.9503], ["O", 0.5565, 0.4871, 0.8065], ["Y", 0.3242, 0.7015, 0.8676], ["Si", 0.4171, 0.2158, 0.9296], ["O", 0.786, 0.6145, 0.9617], ["Si", 0.0686, 0.2162, 0.8451], ["O", 0.3254, 0.1945, 0.6548], ["O", 0.0398, 0.3613, 0.7023], ["O", 0.8132, 0.0323, 0.9148], ["O", 0.6882, 0.9633, 0.7112], ["Si", 0.1199, 0.2808, 0.7184], ["O", 0.7944, 0.2709, 0.7619], ["O", 0.8299, 0.1554, 0.9649], ["Si", 0.3387, 0.3791, 0.8877], ["O", 0.7031, 0.3375, 0.9649], ["Y", 0.8102, 0.7071, 0.799], ["O", 0.0076, 0.0172, 0.656], ["O", 0.3079, 0.86, 0.7898], ["O", 0.4747, 0.4498, 0.7507], ["O", 0.755, 0.6216, 0.7514], ["O", 0.5004, 0.5178, 0.9633], ["O", 0.0183, 0.4984, 0.6523], ["O", 0.3015, 0.2794, 0.7923], ["Si", 0.4604, 0.8566, 0.7919], ["O", 0.5486, 0.2676, 0.7778], ["O", 0.6379, 0.4689, 0.7042], ["O", 0.3336, 0.7877, 0.915], ["O", 0.4661, 0.4754, 0.6552], ["O", 0.6538, 0.0797, 0.8735], ["Y", 0.5078, 0.6812, 0.9349], ["O", 0.3306, 0.6604, 0.9636], ["Si", 0.7308, 0.4658, 0.9411], ["Y", 0.7885, 0.0528, 0.7536], ["O", 0.0397, 0.8126, 0.8936], ["O", 0.3332, 0.7007, 0.6565], ["O", 0.8436, 0.4249, 0.6948], ["O", 0.5899, 0.9831, 0.7738], ["O", 0.4239, 0.6965, 0.7829], ["Si", 0.6806, 0.8282, 0.6948], ["O", 0.109, 0.5299, 0.88], ["O", 0.2783, 0.33, 0.7031], ["O", 0.8462, 0.5257, 0.913], ["O", 0.837, 0.8362, 0.6975], ["O", 0.8146, 0.4693, 0.7954], ["Si", 0.9404, 0.3655, 0.6759], ["O", 0.2007, 0.3149, 0.8667], ["O", 0.6536, 0.3365, 0.6534], ["O", 0.0875, 0.0766, 0.8382], ["Si", 0.4649, 0.358, 0.7812], ["Y", 0.1403, 0.5078, 0.9312], ["Si", 0.9957, 0.9703, 0.6914], ["O", 0.3135, 0.8639, 0.7058], ["Si", 0.1682, 0.7671, 0.8113], ["O", 0.8015, 0.9375, 0.8615], ["Y", 0.9544, 0.4458, 0.8438], ["Si", 0.3171, 0.3345, 0.6679], ["O", 0.339, 0.5048, 0.9076], ["Si", 0.7944, 0.0647, 0.88], ["Si", 0.5044, 0.5346, 0.837]]}, "structure_after_r2scan": {"lattice_angstrom": [[9.228, 5.328, 0.0], [-9.228, 5.328, 0.0], [0.0, 0.0, 44.305]], "sites_fractional": [["Si", 0.0048, 0.5, 0.616], ["Si", 0.1667, 0.8323, 0.6175], ["Si", 0.9997, 0.0001, 0.6197], ["Si", 0.1655, 0.3323, 0.6157], ["Si", 0.3321, 0.6705, 0.6194], ["Si", 0.3305, 0.1674, 0.6179], ["Si", 0.4945, 0.4969, 0.6186], ["Si", 0.6629, 0.8311, 0.6215], ["Si", 0.4961, 0.9976, 0.6191], ["Si", 0.6617, 0.3314, 0.617], ["Si", 0.8302, 0.6571, 0.6199], ["Si", 0.8351, 0.1727, 0.6197], ["C", 0.1671, 0.6674, 0.6031], ["C", 0.3324, 0.0019, 0.6042], ["C", 0.1635, 0.1635, 0.6033], ["C", 0.3325, 0.5035, 0.6043], ["C", 0.5007, 0.8334, 0.6049], ["C", 0.4973, 0.3332, 0.6034], ["C", 0.6655, 0.6648, 0.6067], ["C", 0.8311, 0.0005, 0.6072], ["C", 0.6644, 0.1647, 0.6056], ["C", 0.8333, 0.4964, 0.6039], ["C", 0.9958, 0.8296, 0.6063], ["C", 0.9995, 0.3315, 0.6029], ["Si", 0.1672, 0.6668, 0.5612], ["Si", 0.3334, 0.0008, 0.5617], ["Si", 0.1658, 0.1654, 0.5613], ["Si", 0.3336, 0.5016, 0.5617], ["Si", 0.5003, 0.8332, 0.5622], ["Si", 0.4992, 0.3332, 0.5613], ["Si", 0.6663, 0.6663, 0.5627], ["Si", 0.8326, 0.0002, 0.5629], ["Si", 0.666, 0.1656, 0.5621], ["Si", 0.8334, 0.4996, 0.5615], ["Si", 0.9989, 0.8323, 0.5624], ["Si", 0.9997, 0.3325, 0.561], ["C", 0.1667, 0.5, 0.5476], ["C", 0.3333, 0.8333, 0.5476], ["C", 0.1667, 1.0, 0.5476], ["C", 0.3333, 0.3333, 0.5476], ["C", 0.5, 0.6667, 0.5476], ["C", 0.5, 0.1667, 0.5476], ["C", 0.6667, 0.5, 0.5476], ["C", 0.8333, 0.8333, 0.5476], ["C", 0.6667, 1.0, 0.5476], ["C", 0.8333, 0.3333, 0.5476], ["C", 0.0, 0.6667, 0.5476], ["C", 0.0, 0.1667, 0.5476], ["Si", 0.1667, 0.5, 0.5049], ["Si", 0.3333, 0.8333, 0.5049], ["Si", 0.1667, 1.0, 0.5049], ["Si", 0.3333, 0.3333, 0.5049], ["Si", 0.5, 0.6667, 0.5049], ["Si", 0.5, 0.1667, 0.5049], ["Si", 0.6667, 0.5, 0.5049], ["Si", 0.8333, 0.8333, 0.5049], ["Si", 0.6667, 1.0, 0.5049], ["Si", 0.8333, 0.3333, 0.5049], ["Si", 0.0, 0.6667, 0.5049], ["Si", 0.0, 0.1667, 0.5049], ["C", 0.1667, 0.6667, 0.4906], ["C", 0.3333, 0.0, 0.4906], ["C", 0.1667, 0.1667, 0.4906], ["C", 0.3333, 0.5, 0.4906], ["C", 0.5, 0.8333, 0.4906], ["C", 0.5, 0.3333, 0.4906], ["C", 0.6667, 0.6667, 0.4906], ["C", 0.8333, 0.0, 0.4906], ["C", 0.6667, 0.1667, 0.4906], ["C", 0.8333, 0.5, 0.4906], ["C", 0.0, 0.8333, 0.4906], ["C", 0.0, 0.3333, 0.4906], ["Si", 0.1667, 0.6667, 0.448], ["Si", 0.3333, 0.0, 0.448], ["Si", 0.1667, 0.1667, 0.448], ["Si", 0.3333, 0.5, 0.448], ["Si", 0.5, 0.8333, 0.448], ["Si", 0.5, 0.3333, 0.448], ["Si", 0.6667, 0.6667, 0.448], ["Si", 0.8333, 0.0, 0.448], ["Si", 0.6667, 0.1667, 0.448], ["Si", 0.8333, 0.5, 0.448], ["Si", 0.0, 0.8333, 0.448], ["Si", 0.0, 0.3333, 0.448], ["C", 1.0, 0.5, 0.434], ["C", 0.1667, 0.8333, 0.434], ["C", 0.0, 0.0, 0.434], ["C", 0.1667, 0.3333, 0.434], ["C", 0.3333, 0.6667, 0.434], ["C", 0.3333, 0.1667, 0.434], ["C", 0.5, 0.5, 0.434], ["C", 0.6667, 0.8333, 0.434], ["C", 0.5, 1.0, 0.434], ["C", 0.6667, 0.3333, 0.434], ["C", 0.8333, 0.6667, 0.434], ["C", 0.8333, 0.1667, 0.434], ["Si", 1.0, 0.5, 0.3912], ["Si", 0.1667, 0.8333, 0.3912], ["Si", 0.0, 0.0, 0.3912], ["Si", 0.1667, 0.3333, 0.3912], ["Si", 0.3333, 0.6667, 0.3912], ["Si", 0.3333, 0.1667, 0.3912], ["Si", 0.5, 0.5, 0.3912], ["Si", 0.6667, 0.8333, 0.3912], ["Si", 0.5, 1.0, 0.3912], ["Si", 0.6667, 0.3333, 0.3912], ["Si", 0.8333, 0.6667, 0.3912], ["Si", 0.8333, 0.1667, 0.3912], ["C", 0.1667, 0.6667, 0.377], ["C", 0.3333, 0.0, 0.377], ["C", 0.1667, 0.1667, 0.377], ["C", 0.3333, 0.5, 0.377], ["C", 0.5, 0.8333, 0.377], ["C", 0.5, 0.3333, 0.377], ["C", 0.6667, 0.6667, 0.377], ["C", 0.8333, 0.0, 0.377], ["C", 0.6667, 0.1667, 0.377], ["C", 0.8333, 0.5, 0.377], ["C", 0.0, 0.8333, 0.377], ["C", 0.0, 0.3333, 0.377], ["H", 0.1667, 0.6667, 0.3528], ["H", 0.3333, 0.0, 0.3528], ["H", 0.1667, 0.1667, 0.3528], ["H", 0.3333, 0.5, 0.3528], ["H", 0.5, 0.8333, 0.3528], ["H", 0.5, 0.3333, 0.3528], ["H", 0.6667, 0.6667, 0.3528], ["H", 0.8333, 0.0, 0.3528], ["H", 0.6667, 0.1667, 0.3528], ["H", 0.8333, 0.5, 0.3528], ["H", 0.0, 0.8333, 0.3528], ["H", 0.0, 0.3333, 0.3528], ["Si", 0.0001, 0.5026, 0.0003], ["Si", 0.1725, 0.8348, 0.9981], ["Si", 0.0, 0.0011, 0.9991], ["Si", 0.1643, 0.3361, 0.9976], ["Si", 0.3313, 0.662, 0.0008], ["Si", 0.3386, 0.1719, 0.0001], ["Si", 0.4987, 0.5026, 0.9996], ["Si", 0.6712, 0.8372, 0.0022], ["Si", 0.4985, 0.9966, 1.0], ["Si", 0.6732, 0.3338, 0.0015], ["Si", 0.8255, 0.6562, 0.9985], ["Si", 0.8349, 0.1694, 0.002], ["C", 0.1686, 0.6693, 0.0143], ["C", 0.3346, 0.0022, 0.0137], ["C", 0.1677, 0.1677, 0.0123], ["C", 0.3314, 0.4971, 0.0146], ["C", 0.5008, 0.832, 0.0141], ["C", 0.5047, 0.3369, 0.0138], ["C", 0.668, 0.6687, 0.0141], ["C", 0.8365, 0.0021, 0.0155], ["C", 0.6647, 0.1632, 0.0143], ["C", 0.8346, 0.5009, 0.0156], ["C", 0.9991, 0.8302, 0.0102], ["C", 0.9999, 0.3352, 0.0145], ["Si", 0.1669, 0.6672, 0.0566], ["Si", 0.3334, 0.0002, 0.0565], ["Si", 0.1666, 0.1671, 0.0559], ["Si", 0.3324, 0.4989, 0.0566], ["Si", 0.4999, 0.8328, 0.0569], ["Si", 0.5008, 0.3343, 0.0566], ["Si", 0.6669, 0.6668, 0.0567], ["Si", 0.8342, 0.0004, 0.0575], ["Si", 0.6658, 0.1658, 0.057], ["Si", 0.8337, 0.5005, 0.0572], ["Si", 0.9997, 0.8322, 0.0555], ["Si", 0.0004, 0.334, 0.0567], ["C", 0.1667, 0.5, 0.0709], ["C", 0.3333, 0.8333, 0.0709], ["C", 0.1667, 1.0, 0.0709], ["C", 0.3333, 0.3333, 0.0709], ["C", 0.5, 0.6667, 0.0709], ["C", 0.5, 0.1667, 0.0709], ["C", 0.6667, 0.5, 0.0709], ["C", 0.8333, 0.8333, 0.0709], ["C", 0.6667, 1.0, 0.0709], ["C", 0.8333, 0.3333, 0.0709], ["C", 0.0, 0.6667, 0.0709], ["C", 0.0, 0.1667, 0.0709], ["Si", 0.1667, 0.5, 0.1137], ["Si", 0.3333, 0.8333, 0.1137], ["Si", 0.1667, 1.0, 0.1137], ["Si", 0.3333, 0.3333, 0.1137], ["Si", 0.5, 0.6667, 0.1137], ["Si", 0.5, 0.1667, 0.1137], ["Si", 0.6667, 0.5, 0.1137], ["Si", 0.8333, 0.8333, 0.1137], ["Si", 0.6667, 1.0, 0.1137], ["Si", 0.8333, 0.3333, 0.1137], ["Si", 0.0, 0.6667, 0.1137], ["Si", 0.0, 0.1667, 0.1137], ["C", 0.1667, 0.6667, 0.1279], ["C", 0.3333, 0.0, 0.1279], ["C", 0.1667, 0.1667, 0.1279], ["C", 0.3333, 0.5, 0.1279], ["C", 0.5, 0.8333, 0.1279], ["C", 0.5, 0.3333, 0.1279], ["C", 0.6667, 0.6667, 0.1279], ["C", 0.8333, 0.0, 0.1279], ["C", 0.6667, 0.1667, 0.1279], ["C", 0.8333, 0.5, 0.1279], ["C", 0.0, 0.8333, 0.1279], ["C", 0.0, 0.3333, 0.1279], ["Si", 0.1667, 0.6667, 0.1705], ["Si", 0.3333, 0.0, 0.1705], ["Si", 0.1667, 0.1667, 0.1705], ["Si", 0.3333, 0.5, 0.1705], ["Si", 0.5, 0.8333, 0.1705], ["Si", 0.5, 0.3333, 0.1705], ["Si", 0.6667, 0.6667, 0.1705], ["Si", 0.8333, 0.0, 0.1705], ["Si", 0.6667, 0.1667, 0.1705], ["Si", 0.8333, 0.5, 0.1705], ["Si", 0.0, 0.8333, 0.1705], ["Si", 0.0, 0.3333, 0.1705], ["C", 1.0, 0.5, 0.1846], ["C", 0.1667, 0.8333, 0.1846], ["C", 0.0, 0.0, 0.1846], ["C", 0.1667, 0.3333, 0.1846], ["C", 0.3333, 0.6667, 0.1846], ["C", 0.3333, 0.1667, 0.1846], ["C", 0.5, 0.5, 0.1846], ["C", 0.6667, 0.8333, 0.1846], ["C", 0.5, 1.0, 0.1846], ["C", 0.6667, 0.3333, 0.1846], ["C", 0.8333, 0.6667, 0.1846], ["C", 0.8333, 0.1667, 0.1846], ["Si", 1.0, 0.5, 0.2273], ["Si", 0.1667, 0.8333, 0.2273], ["Si", 0.0, 0.0, 0.2273], ["Si", 0.1667, 0.3333, 0.2273], ["Si", 0.3333, 0.6667, 0.2273], ["Si", 0.3333, 0.1667, 0.2273], ["Si", 0.5, 0.5, 0.2273], ["Si", 0.6667, 0.8333, 0.2273], ["Si", 0.5, 1.0, 0.2273], ["Si", 0.6667, 0.3333, 0.2273], ["Si", 0.8333, 0.6667, 0.2273], ["Si", 0.8333, 0.1667, 0.2273], ["C", 0.1667, 0.6667, 0.2416], ["C", 0.3333, 0.0, 0.2416], ["C", 0.1667, 0.1667, 0.2416], ["C", 0.3333, 0.5, 0.2416], ["C", 0.5, 0.8333, 0.2416], ["C", 0.5, 0.3333, 0.2416], ["C", 0.6667, 0.6667, 0.2416], ["C", 0.8333, 0.0, 0.2416], ["C", 0.6667, 0.1667, 0.2416], ["C", 0.8333, 0.5, 0.2416], ["C", 0.0, 0.8333, 0.2416], ["C", 0.0, 0.3333, 0.2416], ["H", 0.1667, 0.6667, 0.2657], ["H", 0.3333, 0.0, 0.2657], ["H", 0.1667, 0.1667, 0.2657], ["H", 0.3333, 0.5, 0.2657], ["H", 0.5, 0.8333, 0.2657], ["H", 0.5, 0.3333, 0.2657], ["H", 0.6667, 0.6667, 0.2657], ["H", 0.8333, 0.0, 0.2657], ["H", 0.6667, 0.1667, 0.2657], ["H", 0.8333, 0.5, 0.2657], ["H", 0.0, 0.8333, 0.2657], ["H", 0.0, 0.3333, 0.2657], ["Si", 0.3278, 0.8393, 0.6703], ["O", 0.1258, 0.5921, 0.8102], ["O", 0.4864, 0.978, 0.9626], ["O", 0.5543, 0.7564, 0.8868], ["O", 0.5152, 0.9061, 0.8296], ["O", 0.3542, 0.1848, 0.9633], ["O", 0.5754, 0.6708, 0.7128], ["Y", 0.2186, 0.9932, 0.8715], ["Y", 0.8842, 0.5073, 0.7446], ["Si", 0.7118, 0.2914, 0.7897], ["Si", 0.5672, 0.0705, 0.8433], ["O", 0.9386, 0.2039, 0.8668], ["O", 0.0773, 0.6964, 0.7382], ["O", 0.6626, 0.6862, 0.8398], ["O", 0.1787, 0.3316, 0.6525], ["O", 0.3718, 0.5534, 0.8348], ["O", 0.0191, 0.097, 0.7129], ["O", 0.4371, 0.0965, 0.8512], ["O", 0.2234, 0.986, 0.7505], ["Si", 0.1826, 0.8611, 0.7261], ["O", 0.154, 0.3467, 0.9616], ["O", 0.0597, 0.3051, 0.8177], ["O", 0.8184, 0.6195, 0.6569], ["O", 0.1022, 0.9035, 0.6998], ["Si", 0.7414, 0.47, 0.6765], ["O", 0.1206, 0.3001, 0.7536], ["O", 0.9998, 0.5129, 0.9643], ["Si", 0.3463, 0.9056, 0.9396], ["O", 0.6502, 0.82, 0.6583], ["O", 0.2021, 0.8485, 0.961], ["O", 0.3764, 0.0485, 0.9183], ["O", 0.8785, 0.5953, 0.8554], ["O", 0.7643, 0.7023, 0.8953], ["O", 0.1865, 0.8301, 0.6536], ["O", 0.0536, 0.8087, 0.8031], ["O", 0.695, 0.2061, 0.8219], ["O", 0.8867, 0.9291, 0.78], ["O", 0.4725, 0.9799, 0.6559], ["Y", 0.122, 0.0409, 0.7853], ["Si", 0.6163, 0.5648, 0.7309], ["O", 0.5715, 0.362, 0.9239], ["O", 0.2207, 0.8103, 0.8471], ["Y", 0.2439, 0.474, 0.79], ["O", 0.8528, 0.2107, 0.6566], ["Si", 0.8961, 0.6616, 0.8892], ["O", 0.3112, 0.2313, 0.9055], ["O", 0.6911, 0.8622, 0.9634], ["O", 0.9733, 0.0048, 0.9619], ["O", 0.4883, 0.4367, 0.8673], ["Si", 0.6971, 0.77, 0.8724], ["Si", 0.8345, 0.0158, 0.9505], ["O", 0.5601, 0.4824, 0.8069], ["Y", 0.324, 0.6933, 0.8684], ["Si", 0.4173, 0.2143, 0.9298], ["O", 0.787, 0.6134, 0.962], ["Si", 0.0733, 0.2134, 0.8451], ["O", 0.3258, 0.1904, 0.6549], ["O", 0.0394, 0.35, 0.7026], ["O", 0.8161, 0.0267, 0.9149], ["O", 0.6911, 0.9592, 0.712], ["Si", 0.122, 0.2718, 0.7186], ["O", 0.8, 0.2689, 0.7621], ["O", 0.8299, 0.1517, 0.965], ["Si", 0.3413, 0.3784, 0.8878], ["O", 0.7031, 0.3369, 0.9652], ["Y", 0.8185, 0.7063, 0.8005], ["O", 0.0089, 0.0085, 0.6564], ["O", 0.3157, 0.8576, 0.7908], ["O", 0.4795, 0.4465, 0.7507], ["O", 0.7566, 0.6251, 0.7531], ["O", 0.5018, 0.5185, 0.9635], ["O", 0.0236, 0.4941, 0.6526], ["O", 0.3067, 0.2751, 0.7925], ["Si", 0.4677, 0.8536, 0.7926], ["O", 0.5549, 0.2659, 0.7779], ["O", 0.657, 0.4755, 0.706], ["O", 0.3374, 0.7875, 0.9154], ["O", 0.4663, 0.472, 0.6557], ["O", 0.6604, 0.0793, 0.874], ["Y", 0.5069, 0.681, 0.9355], ["O", 0.3301, 0.6582, 0.964], ["Si", 0.7318, 0.4652, 0.9413], ["Y", 0.7959, 0.0506, 0.7541], ["O", 0.0453, 0.8097, 0.8945], ["O", 0.3324, 0.6964, 0.6564], ["O", 0.848, 0.4198, 0.6943], ["O", 0.5986, 0.9805, 0.7748], ["O", 0.4294, 0.6928, 0.7836], ["Si", 0.681, 0.8247, 0.6949], ["O", 0.1068, 0.5252, 0.8806], ["O", 0.2808, 0.3236, 0.7032], ["O", 0.8472, 0.5238, 0.9133], ["O", 0.8356, 0.8293, 0.6979], ["O", 0.8197, 0.4668, 0.7957], ["Si", 0.9445, 0.36, 0.6758], ["O", 0.2063, 0.3154, 0.8661], ["O", 0.653, 0.3368, 0.6539], ["O", 0.0934, 0.0744, 0.8385], ["Si", 0.47, 0.3553, 0.7813], ["Y", 0.1389, 0.5038, 0.9322], ["Si", 0.9958, 0.9601, 0.6915], ["O", 0.3115, 0.8524, 0.7059], ["Si", 0.1755, 0.7653, 0.812], ["O", 0.8047, 0.9336, 0.8616], ["Y", 0.9563, 0.4437, 0.8441], ["Si", 0.3176, 0.3299, 0.6679], ["O", 0.3399, 0.5039, 0.9075], ["Si", 0.7995, 0.0615, 0.8801], ["Si", 0.5084, 0.531, 0.8372]]}, "definitions": "The barrier for holes is the channel's valence edge less the insulator's, and that for electrons is the insulator's conduction edge less the channel's. By our own rule, the glass's valence edge passes over one filled level for every 20 anions, which in oxides usually puts it 0.2 to 0.7 eV under the highest, and with nitrogen can put it further. Its conduction edge passes over up to as many empty levels that are spread over fewer than ten atoms.", "run_times": ["r²SCAN and HSE06 on the channel's crystal (8 atoms): 8 s on 16 vCPUs (Intel Xeon).", "melt, quench and vibrations of the glass with PET-MAD, 6 runs (114 atoms): 1,018 to 1,078 s each on 4 vCPUs (Intel Xeon).", "r²SCAN relaxation of the glass in the DFT code, 6 runs (114 atoms): 362 to 572 s each on 16 vCPUs (AMD EPYC, Intel Xeon).", "levels of the glass in the DFT code, once with HSE06 and twice with dielectric-dependent PBE0, 6 runs (114 atoms): 192 to 746 s each on 16 vCPUs (AMD EPYC, Intel Xeon).", "melt and quench of the insulator on the channel with PET-MAD, 10 runs (277 atoms): 970 to 1,846 s each on 16 vCPUs (AMD EPYC, Intel Xeon).", "r²SCAN relaxation of the stack in the DFT code, 10 runs (373 atoms): 137 to 242 s each on 16 vCPUs (AMD EPYC, Intel Xeon)."]}